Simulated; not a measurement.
{"formula": "Li3Pb2US6", "space_group": "C2/m", "property": "Bader charges", "method": {"name": "r²SCAN, with Bader's analysis of the density", "program": "our DFT code", "known_error": "In our tests on over 100 crystals, our DFT code's and VASP's mean charges of an element differed by 0.01 e in the median, and by about 0.3 e at most, in perchlorates, where our DFT code's match a calculation with all the electrons."}, "notes": ["Sites are numbered by element in the order of the structure's list, and are given only where an element's atoms differ by 0.05 e or more.", "A Bader charge is not an oxidation state: in a salt it's usually smaller, and in an alloy it also counts how the atoms share the space.", "Our own script averages the atoms' charges, and gives any maximum of the density on a bond between two like atoms of a non-metal or metalloid to those atoms.", "The values leave out spin–orbit coupling.", "The remaining notes are on the crystal's structure and ground state.", "A partly filled 5f shell has several states in r²SCAN, and a calculation can end in one that is up to 0.1 eV per atom above the lowest, with another gap and another ranking of the magnetic orders.", "The ground state's moments on uranium are the spins alone, without the orbital moments that spin–orbit coupling brings. The real moments on uranium, and their order, may be quite different, or they may vanish.", "r²SCAN puts the filled 5f levels of uranium too high and the empty ones too low, so the real gap may be much wider than r²SCAN's.", "With spin–orbit coupling a gap in r²SCAN is usually too narrow, so it needn't be nearer the real one than the gap without.", "r²SCAN can choose the wrong magnetic order, or give one to a crystal that really has none."], "structure": {"cell": {"a": 6.978, "b": 12.564, "c": 6.533, "beta": 109.21}, "sites": [["Li", "2a", 0, 0, 0], ["Li", "4g", 0, 0.369, 0], ["Pb", "4h", 0, 0.1728, 0.5], ["U", "2d", 0, 0.5, 0.5], ["S", "4i", 0.2645, 0, 0.7426], ["S", "8j", 0.2257, 0.353, 0.7563]], "relaxed_in": "r²SCAN", "starting_structure": "a calculated one from the Alexandria database"}, "values": {"mean_charges_e": {"Li": 0.91, "Pb": 1.09, "U": 2.16, "S": -1.18}, "charges_of_unlike_sites_e": {"S1": -1.21, "S2": -1.16}, "mean_basin_volumes_Å3": {"Li": 4.2, "Pb": 24.1, "U": 18.2, "S": 31.9}}, "ground_state": {"method": "r²SCAN", "program": "our DFT code", "energy_above_hull_meV_per_atom": 12, "magnetic_order": "antiferromagnetic"}, "run_times": {"this_property": ["Our DFT code, r²SCAN single point with Bader charges (24 atoms, 80 k-points, spin-polarised): 96 s on 16 vCPUs (Intel Xeon)."]}}